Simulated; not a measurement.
{"formula": "Ni0.875Mg0.125TiO3", "space_group": "R-3", "property": "random alloy", "of": {"alloy": "Ni1-xMgxTiO3", "x": 0.125}, "method": {"name": "r²SCAN+U (U = 2.4 eV on Ni and 1.4 eV on Ti) on a special quasirandom cell of 80 atoms, at 0 K and without the entropy of mixing; the gap is HSE06's without spin–orbit coupling, from that cell's highest filled level to its lowest empty one", "program": "The DFT code, and icet 4.0 for the arrangement", "known_error": "In our tests on 44 magnetic insulators of 3d metals, HSE06 missed the measured gap, mostly an edge of absorption, by 0.7 eV on average, and was usually too wide."}, "notes": ["The gap is that of one small arrangement, whose outermost levels may lie on a few atoms, so it can differ in a larger cell.", "In our tests two codes' mixing energies differed by up to 1.3 meV per atom, which here would be 0.06 eV in the interaction parameter.", "r²SCAN+U can choose the wrong magnetic order for an end member, or give one to a crystal that really has none.", "The cell holds only 2 Mg atoms, so it is a rough stand-in for a random alloy.", "The distances are means over each shared site's 6 nearest atoms.", "The formation energy is relative to Ni's fitted energy, hcp Mg, Ti's fitted energy and O₂'s fitted energy.", "Our list of phases has no other structure of this formula, so none was compared."], "structure": {"cell": {"a": 5.043, "c": 13.813}, "sites": [[{"Ni": 0.875, "Mg": 0.125}, "6c", 0, 0, 0.1491], ["Ti", "6c", 0, 0, 0.3559], ["O", "18f", 0.0162, 0.7019, 0.2534]], "relaxed_in": "r²SCAN+U", "starting_structure": "one between the relaxed NiTiO3 and MgTiO3, both begun in the structure of NiTiO3, which is a measured one from the Crystallography Open Database"}, "values": {"band_gap_eV": 4.34, "mixing_energy_meV_per_atom": -0.6, "interaction_parameter_eV_per_shared_site": -0.026, "formation_energy_eV_per_atom": -2.579, "net_spin_moment_μB_per_atom": 0.0, "mean_sizes_of_spin_moments_in_atomic_spheres_μB": {"Ni": 1.69}, "density_g_per_cm3": 4.92, "volume_Å3_per_atom": 10.14, "volume_above_vegards_law_percent": 0.0, "mean_nearest_neighbour_distances_Å": {"Ni–O": 2.08, "Mg–O": 2.09}}, "ground_state": {"method": "r²SCAN+U", "program": "dft", "energy_above_hull_meV_per_atom": 0}, "notes_on_the_results": {"notes": ["The cell's spins were started in the antiferromagnetic order that was found for NiTiO3. No other start was tried, so a lower state may exist, and a real alloy's spins may be disordered. The mixing energy is taken from each end member's own lowest state, which for MgTiO3 has no moments.", "The search for the arrangement kept half of the Mg atoms on the sites of each direction of spin, as a random alloy has them on average.", "The structure is the supercell's average, in NiTiO3's symmetry, and the atoms lie up to 0.04 Å from its sites. A learned potential took the relaxation's first steps, and DFT finished it."]}, "run_times": {"this_property": ["r²SCAN+U single point, 10 runs: from 5 s (10 atoms, 98 k-points, spin-polarised) to 11 s (10 atoms, 432 k-points) on 4 vCPUs, summing to 86 s.", "r²SCAN+U single point, 8 runs (spin-polarised): from 6 s (20 atoms, 64 k-points, light settings) to 6.7 min (80 atoms, 60 k-points) on 16 vCPUs, summing to 7.5 min.", "r²SCAN+U relaxation, 2 runs (10 atoms, 98 k-points): 9 s (6 steps) and 17 s (spin-polarised, 7 steps) on 4 vCPUs.", "r²SCAN+U relaxation (80 atoms, 3×3×3 k-mesh, spin-polarised, 5 steps): 9.1 min on 16 vCPUs (Intel Xeon).", "r²SCAN+U single point with band energies, 4 runs (spin-polarised): from 12 s (20 atoms, 256 k-points, bands at 46 k-points) to 19 min (80 atoms, 60 k-points, bands at 37 k-points) on 16 vCPUs, summing to 39 min.", "r²SCAN+U single point with band energies, 2 runs (20 atoms, 256 k-points, spin-polarised): 3 s (bands at 31 k-points) and 3 s (bands at 30 k-points) on one H100 GPU.", "r²SCAN+U single point with band energies, 3 runs (10 atoms, 432 k-points): from 11 s (bands at 30 k-points) to 14 s (bands at 62 k-points) on 4 vCPUs (AMD EPYC), summing to 39 s.", "The learned potential PET-MAD, first guess at the structure, which DFT may not use (10 atoms): 17 s on 4 vCPUs (AMD EPYC).", "The learned potential PET-OMat, relaxations of the shaken end members, with the choice of their supercell (80 atoms): 30 s on 4 vCPUs (Intel Xeon).", "icet and the learned potential PET-OMat, search for a special quasirandom structure, and its relaxation to start DFT from, 2 runs (80 atoms): 27 to 59 s each on 4 vCPUs.", "HSE06 single point with band energies (80 atoms, 8 k-points, bands at 3 k-points, spin-polarised): 12 min on 32 vCPUs (Intel Xeon).", "Together these used 22 vCPU-hours and 6 s of an H100.", "Its runs, timed or not, include those on its pure end members."]}}